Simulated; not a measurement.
{"formula": "In3AlSb4", "space_group": "P-43m", "property": "point defect", "of": {"defect": "interstitial H"}, "method": {"name": "HSE06 supercell at one k-point, with the atoms held where r²SCAN+rVV10 left them after a search in PBEsol, and corrected for its size", "program": "VASP 6.6.1, with our DFT code for the band gap and the permittivities, and pydefect 0.10.1 for the correction", "known_error": "Hydrogen's levels were 0.09 eV from measured ones on average in eight semiconductors."}, "notes": ["Charges from +1 to −1 were calculated, in a supercell of 48 atoms whose images lie 11.1 Å apart. There, at one mean-value k-point, away from Γ, VASP relaxed eleven defect structures with PBEsol, and then, with r²SCAN+rVV10, the best at each charge that the defect held. A relaxation stops, often at its first step in the second functional, once it is predicted to gain under 4 meV more in the first or 8 meV in the second, and that gain is counted. One that runs out of steps may have up to 50 meV left. The size correction (after Kumagai and Oba) uses a static permittivity of 15.2.", "Only its likeliest places were calculated, so a lower one may have been missed. Only the nearest neighbours are listed, so longer bonds may be left out.", "The remaining notes are on the crystal's structure and ground state.", "Without spin–orbit coupling, a narrow gap in r²SCAN+rVV10 of a compound of Sb, Te, Hg or Tl can be too wide as well as too narrow.", "With spin–orbit coupling a gap in r²SCAN+rVV10 is usually too narrow, so it needn't be nearer the real one than the gap without."], "values": {"host_band_gap_eV": 0.84, "stable_charges": [1, -1], "transition_levels": [{"charges": "+1/-1", "above_valence_band_eV": 0.58, "below_conduction_band_eV": 0.26}]}, "structure": {"cell": {"a": 6.427}, "sites": [["In", "3c", 0, 0.5, 0.5], ["Al", "1a", 0, 0, 0], ["Sb", "4e", 0.2415, 0.2415, 0.2415]], "relaxed_in": "r²SCAN+rVV10", "starting_structure": "an ordered model of a disordered alloy, made by putting other elements into a structure from the Materials Project or the Crystallography Open Database and relaxing it with the learned potential PET-OMat"}, "ground_state": {"method": "r²SCAN+rVV10", "program": "our DFT code", "energy_above_hull_meV_per_atom": 6, "magnetic_order": "none"}, "notes_on_the_results": {"notes": ["VASP then ran HSE06 on three of the defect's structures and on the perfect cell, with the atoms held. Those are the states that were stable in r²SCAN or might become so, and the hybrid hasn't tested any other charge. The valence-band top is the perfect cell's highest level, moved by r²SCAN's step from its k-point to the true top, and the gap of 0.8 eV is HSE06's by our DFT code. These values leave out spin–orbit coupling, which narrows the ground state's gap by 0.21 eV.", "As the Fermi level rises through the gap, the defect's charge goes from +1 to −1. (+1/−1) lies 0.58 eV above the valence-band top and 0.26 eV below the conduction-band bottom. It takes more than one electron at once (negative U), and there the charge 0 lies 0.25 eV higher by a hydrogen-like estimate.", "Counting from the valence-band top, the study from r²SCAN+rVV10's energies, in the same gap, has (+1/−1) at 0.41 eV.", "At a charge of +1, it has 1 Sb at 1.75 Å and 1 Al at 1.80 Å. At a charge of −1, it has 1 Al at 1.62 Å, and one Al atom has moved 0.9 Å towards it.", "The remaining notes are on the crystal's structure and ground state.", "Another structure of this formula, one built by analogy with a form of In₃GaSb₄, in space group I-42m, lies 5 meV per atom below the crystal."]}, "run_times": {"this_property": ["Our DFT code, r²SCAN single point, 2 runs (8 atoms): 11 s (32 k-points) and 18 s (128 k-points) on 4 vCPUs (Intel Xeon).", "Our DFT code, r²SCAN single point with band energies, 3 runs (8 atoms, 5×5×5 k-mesh): from 14 s (bands at 4 k-points) to 20 s (bands at 36 k-points) on 4 vCPUs (Intel Xeon), summing to 49 s.", "Our DFT code, HSE06 single point with band energies (8 atoms, 54 k-points, bands at 2 k-points): 29 s on 16 vCPUs (AMD EPYC).", "Our DFT code, r²SCAN DFPT Γ-point phonons, permittivity and Born charges with their ground state (8 atoms, 128 k-points, 128-point k-mesh for the density and further k-points of its own for the field's response): 39 s on 16 vCPUs (AMD EPYC).", "pydefect, finite-size charge corrections, 13 runs: 2 to 3 s each on 4 vCPUs (Intel Xeon), summing to 31 s.", "Its runs, timed or not, include those on the perfect crystal, and the semilocal search for the defect's structures."]}}